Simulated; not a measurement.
{"formula": "SrScPd", "space_group": "P4/nmm", "property": "orbital make-up of the electronic states", "method": {"name": "r²SCAN, with Löwdin's projections of the states", "program": "our DFT code", "known_error": "In our tests on 61 crystals, our DFT code and VASP agreed within 0.05 eV on a centre and 1 point on a share nine times in ten, but another choice of orbitals often changes a share by 10 to 60% of itself, and typically moves a centre by 0.1 eV, or by 0.3 for an early metal's d and 0.7 for a metal's p."}, "notes": ["Our DFT code projects the states on free atoms' orbitals, made orthogonal by Löwdin's method, and our own script averages over energy, so counts and shares are approximate.", "A shell's centre is the mean energy of the middle 80% of its filled states, over all its element's atoms, and its marks are the means around their 10% and 90% points. Its count includes its share of the bonds, so a formally empty shell has one too.", "Energies are from the Fermi level, and states are counted down to −12 eV, or −17 for Sc 3d. A shell may have gaps between its marks, so its centre is a mean and needn't be a level. Weight in a distant band can pull a mark far out, and the centre too.", "Densities of states are of both spins, and are converged to about 5%, except beside narrow peaks and in dips. Those at the Fermi level are averaged over about 0.1 eV, so beside a steep edge they take in its tail.", "The rest of the states lies in shells that aren't named, such as most elements' outer s, or in no orbital, as between the atoms. Most metals' empty p shells aren't projected on, so their neighbours' counts and shares take in part of that weight.", "The empty d shell of Sr is projected on for the shares, and not for the counts.", "The d shells of Sr and Sc are wide enough to take in part of the neighbours' states, so their weight in the filled states and at the Fermi level can be too high."], "structure": {"origin_choice": 2, "cell": {"a": 4.544, "c": 8.14}, "sites": [["Sr", "2c", 0.25, 0.25, 0.3511], ["Sc", "2a", 0.75, 0.25, 0], ["Pd", "2c", 0.25, 0.25, 0.8115]], "relaxed_in": "r²SCAN", "starting_structure": "a calculated one from the Alexandria database"}, "values": {"filled_shells": {"Sc 3d": {"electrons_per_atom": 1.8, "centre_eV": -1.95, "lower_mark_eV": -3.8, "upper_mark_eV": -0.2}, "Pd 4d": {"electrons_per_atom": 9.4, "centre_eV": -3.57, "lower_mark_eV": -3.9, "upper_mark_eV": -3.2}}, "states_at_the_fermi_level_per_eV_per_atom": 0.91, "mean_states_per_eV_per_atom_in_ranges_from_the_fermi_level": {"−1.5 to 0 eV": 0.55, "−0.3 to 0 eV": 0.61, "0 to 0.3 eV": 1.26, "0 to 1.5 eV": 1.37}, "shares_at_the_fermi_level_percent": {"Sc 3d": 45, "Sr 4d": 25, "Pd 4d": 5, "the rest": 25}, "states_at_the_fermi_level_per_eV_per_atom_of_its_element": {"Sr 4d": 0.69, "Sc 3d": 1.22, "Pd 4d": 0.14}}, "ground_state": {"method": "r²SCAN", "program": "our DFT code", "energy_above_hull_meV_per_atom": 68, "magnetic_order": "none"}, "notes_on_the_results": {"notes": ["Within 1.5 eV of the Fermi level the density of states, per eV and atom and averaged over about 0.1 eV, is highest (2.08) at +1.15 eV. Within 1.5 eV of the Fermi level it is lowest (0.37) at −0.75 eV."]}, "run_times": {"this_property": ["Our DFT code, r²SCAN single point with density of states, 2 runs (6 atoms, 320 k-points, 1,800-point k-mesh for the density of states): 29 to 57 s each on 4 vCPUs.", "Of these, the runs added for the analysis of the shells (methods run: r²SCAN) used 1.9 vCPU-minutes.", "Of these, the runs added for the analysis of the Fermi level (methods run: r²SCAN) used 3.8 vCPU-minutes.", "A calculation may also rest on runs that weren't added for it."]}}